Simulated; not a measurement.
{"formula": "As4O5Cl2", "space_group": "P2_1/c", "property": "relaxed structure and formation energy", "method": {"name": "r²SCAN+rVV10", "program": "dft", "known_error": "On layered crystals in our tests, it missed measured formation enthalpies by 0.08 eV per atom and volumes by 1.9% on average. Its competing phases and elements may have used any of our builds. Put on one zero, their energies agreed within 0.13 meV per atom in nine of ten, but about one magnetic run in fifty ended in another state."}, "notes": ["The hull is built from a list of measured and predicted phases of these elements, in the same method. Most of those were relaxed by a learned potential and then loosely by DFT, which in a few left the potential's cell as it was.", "A label such as As1 counts that element's sites, in the structure's order.", "The formation energy is relative to grey As, O₂ molecules and Cl₂ molecules.", "Our list of phases has no other structure of this formula, so none was compared.", "The gap in r²SCAN+rVV10 is typically 20 to 30% too narrow, by our tests."], "caution": "Some of these results are doubtful; see the notes after them.", "values": {"formation_energy_eV_per_atom": -1.186, "energy_above_hull_meV_per_atom": 23, "cohesive_energy_eV_per_atom": 3.83, "band_gap_eV": 3.62, "gap_is_direct": false, "least_direct_gap_eV": 3.85, "density_g_per_cm3": 3.73, "volume_Å3_per_atom": 18.25, "magnetic_order": "none", "dimensions_of_bonding": 2, "is_polar": false, "nearest_neighbours_Å": {"As–O": 1.75, "As–Cl": 2.28}, "neighbours": {"As1": "3 O (1 at 1.75, 1 at 1.80 and 1 at 1.83 Å) [AsO₃ trigonal pyramid]", "As2": "2 O at 1.77 and 1.78 Å (95° apart) and 1 Cl at 2.28 Å [AsO₂Cl trigonal pyramid]", "O1": "2 As at 1.75 Å (180° apart)", "O2": "2 As at 1.78 and 1.80 Å (119° apart)", "O3": "2 As at 1.77 and 1.83 Å (130° apart)", "Cl": "1 As at 2.28 Å"}, "lowest_mixture_of_other_formulas": [{"formula": "AsOCl", "space_group": "C2", "share_of_atoms": 0.545, "formation_energy_eV_per_atom": -1.133, "structure_is_from": "Alexandria"}, {"formula": "As2O3", "space_group": "P2_1/c", "share_of_atoms": 0.455, "formation_energy_eV_per_atom": -1.299, "structure_is_from": "the Materials Project"}], "energy_above_that_mixture_meV_per_atom": 23}, "structure": {"cell": {"a": 6.266, "b": 5.167, "c": 12.746, "beta": 103.37}, "sites": [["As", "4e", 0.1413, 0.2256, 0.0924], ["As", "4e", 0.2546, 0.5889, 0.82], ["O", "2a", 0, 0, 0], ["O", "4e", 0.0773, 0.5457, 0.9099], ["O", "4e", 0.0778, 0.0688, 0.2103], ["Cl", "4e", 0.4634, 0.2631, 0.3857]], "relaxed_in": "r²SCAN+rVV10", "before_relaxation": {"source": "a guess, made by putting other elements into another crystal's structure, and relaxing or resizing it with learned potentials", "space_group": "P2_1/c", "cell": {"a": 6.551, "b": 5.286, "c": 13.139, "beta": 97.41}, "sites": [["As", "4e", 0.1459, 0.1936, 0.0899], ["As", "4e", 0.231, 0.6277, 0.8086], ["O", "2a", 0, 0, 0], ["O", "4e", 0.0482, 0.5736, 0.896], ["O", "4e", 0.085, 0.0289, 0.2044], ["Cl", "4e", 0.4348, 0.2045, 0.3671]]}}, "notes_on_the_results": {"notes": ["DFT reaches this structure both by itself and after a learned potential has taken the relaxation's first steps. No distortion of lower symmetry was looked for, except any that an order of spins or orbitals brings, so the crystal may be unstable against one.", "The crystal's relaxation moved far from the starting structure.", "Through its 3 O, As1 shares corners with 3 As (As–O–As 119 to 180°). Through its 2 O and 1 Cl, As2 shares corners with 2 As (As–O–As 119 to 130°).", "The strongest bonds, judged by their lengths, form layers, and the shortest contact between those is As–Cl at 3.41 Å.", "No moments survive from a start with parallel spins.", "The band gap is indirect, from Γ to a point near k = (0.21, 0.29, 0.32). The least direct gap lies at a point near k = (0.19, 0.28, 0.25). Here k is in the reciprocal axes of the conventional cell."]}, "run_times": {"relaxation_and_ground_state": ["The learned potential PET-MAD, first guess at the structure, which DFT may not use (22 atoms): 11 s on 4 vCPUs (Intel Xeon).", "r²SCAN+rVV10 single point, 2 runs (22 atoms, 24 k-points, spin-polarised): 5 to 13 s each on 16 vCPUs.", "r²SCAN+rVV10 relaxation, 4 runs (22 atoms): from 6 s (18 k-points, 7 steps) to 14 s (24 k-points, 9 steps) on 16 vCPUs, summing to 37 s.", "r²SCAN+rVV10 single point with band energies, 3 runs (22 atoms, 24 k-points): from 12 s (bands at 30 k-points) to 15 s (bands at 50 k-points) on 16 vCPUs (Intel Xeon), summing to 41 s.", "Together these used 26 vCPU-minutes."]}}